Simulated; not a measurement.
{"formula": "Ba8PtGa2", "space_group": "C2/m", "property": "relaxed structure and formation energy", "method": {"name": "r²SCAN", "program": "our DFT code", "known_error": "On alloys and other crystals with few anions or none in our tests, it missed measured formation enthalpies by 0.05 eV per atom and volumes by 1.5% on average. Its competing phases and elements may have used any of our builds. Put on one zero, their energies agreed within 0.13 meV per atom in nine of ten, but about one magnetic run in fifty ended in another state."}, "notes": ["A learned potential took the relaxation's first steps, and DFT finished it. No distortion of lower symmetry was looked for, except any that an order of spins or orbitals brings, so the crystal may be unstable against one.", "The values with spin–orbit coupling rest on a further run, with no atom moved and the spins started along c. All the others leave it out. In our tests on six compounds, our DFT code and VASP differed by 0.01 eV per atom on average in the coupling's effect on the formation energy.", "The hull is built from a list of measured and predicted phases of these elements, in the same method. Most of those were relaxed by a learned potential and then loosely by DFT, which in a few left the potential's cell as it was.", "In our tests the cohesive energies of 22 transition metals missed by 0.4 eV per atom on average, and a compound carries its elements' errors in proportion.", "The states at the Fermi level are averaged over about 0.1 eV.", "A label such as Ba1 counts that element's sites, in the structure's order.", "The formation energy is relative to bcc Ba, fcc Pt and α-Ga.", "Our list of phases has no other structure of this formula, so none was compared."], "caution": "Some of these results are doubtful; see the notes after them.", "values": {"formation_energy_eV_per_atom": -0.331, "energy_above_hull_meV_per_atom": 62, "cohesive_energy_eV_per_atom": 2.85, "band_gap_eV": 0.0, "states_at_fermi_level_per_eV_per_atom": 0.58, "unenhanced_sommerfeld_coefficient_mJ_per_K2_per_mol_of_atoms": 1.36, "density_g_per_cm3": 5.17, "volume_Å3_per_atom": 41.81, "magnetic_order": "antiferromagnetic", "kind_of_order_is_decided_in_this_method": true, "net_moment_μB_per_formula_unit": 0.0, "formation_energy_with_spin_orbit_eV_per_atom": -0.321, "band_gap_with_spin_orbit_eV": 0.0, "states_at_fermi_level_with_spin_orbit_per_eV_per_atom": 0.59, "dimensions_of_bonding": 3, "is_polar": false, "nearest_neighbours_Å": {"Ba–Pt": 3.37, "Ba–Ga": 3.42}, "neighbours": {"Ba1": "1 Pt at 3.43 Å, 2 Ga at 3.94 Å and 8 Ba at 4.02 to 4.37 Å", "Ba2": "1 Pt at 3.41 Å, 3 Ga (2 at 3.56 and 1 at 3.65 Å) and 7 Ba at 3.81 to 4.24 Å", "Ba3": "3 Ga (1 at 3.42 and 2 at 3.51 Å) and 8 Ba at 3.81 to 4.11 Å", "Ba4": "2 Pt at 3.37 Å, 1 Ga at 3.43 Å and 5 Ba (1 at 3.70, 2 at 3.82 and 2 at 4.02 Å)", "Pt": "8 Ba (4 at 3.37, 2 at 3.41 and 2 at 3.43 Å) [cube]", "Ga": "9 Ba at 3.42 to 3.94 Å"}, "energy_above_that_mixture_meV_per_atom": 62}, "structure": {"cell": {"a": 21.134, "b": 5.633, "c": 7.937, "beta": 103.24}, "sites": [["Ba", "4i", 0.0916, 0, 0.4171], ["Ba", "4i", 0.1575, 0, 0.9638], ["Ba", "4i", 0.2826, 0, 0.6868], ["Ba", "4i", 0.4642, 0, 0.1917], ["Pt", "2a", 0, 0, 0], ["Ga", "4i", 0.3127, 0, 0.2808]], "relaxed_in": "r²SCAN", "before_relaxation": {"source": "a calculated one from the Alexandria database", "space_group": "C2/m", "cell": {"a": 21.122, "b": 5.762, "c": 7.958, "beta": 104.83}, "sites": [["Ba", "4i", 0.0919, 0, 0.4147], ["Ba", "4i", 0.1594, 0, 0.9592], ["Ba", "4i", 0.2869, 0, 0.6869], ["Ba", "4i", 0.4643, 0, 0.1915], ["Pt", "2a", 0, 0, 0], ["Ga", "4i", 0.3126, 0, 0.2816]]}}, "notes_on_the_results": {"notes": ["Only some starts reach its moments, and DFT often gives such a metal moments that the real one lacks, so this one's may not be real."]}, "run_times": {"relaxation_and_ground_state": ["The learned potential PET-MAD, first guess at the structure, which DFT may not use (11 atoms): 15 s on 4 vCPUs (Intel Xeon).", "Our DFT code, r²SCAN single point, 3 runs (11 atoms): from 25 s (98 k-points, light settings) to 71 s (24 k-points, spin-polarised) on 4 vCPUs (Intel Xeon), summing to 2.0 min.", "Our DFT code, r²SCAN single point, 7 runs (spin-polarised, light settings): from 12 s to 60 s (both of those: 11 atoms, 80 k-points) on 16 vCPUs, summing to 4.3 min.", "Our DFT code, r²SCAN relaxation, 6 runs: from 24 s (11 atoms, 200 k-points, 5 steps) to 5.1 min (11 atoms, 240 k-points, spin-polarised, 6 steps) on 16 vCPUs (Intel Xeon), summing to 14 min.", "Our DFT code, r²SCAN single point with band energies (22 atoms, 120 k-points, bands at 88 k-points, spin-polarised): 4.0 min on 16 vCPUs (Intel Xeon).", "Our DFT code, r²SCAN single point with density of states (22 atoms, 24 k-points, 192-point k-mesh for the density of states, spin-polarised): 2.2 min on 16 vCPUs (Intel Xeon).", "Our DFT code, r²SCAN+SOC single point with density of states (22 atoms, 24 k-points, 192-point k-mesh for the density of states): 5.1 min on 16 vCPUs (Intel Xeon).", "Together these used 8.0 vCPU-hours."]}}